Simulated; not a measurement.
{"formula": "BiMnSnO6", "space_group": "P4_2nm", "property": "relaxed structure and formation energy", "method": {"name": "r²SCAN", "program": "dft", "known_error": "On oxides and halides in our tests, it missed measured formation enthalpies by 0.07 eV per atom and volumes by 1% on average. Its competing phases and elements may have used any of our builds. Put on one zero, their energies agreed within 0.13 meV per atom in nine of ten, but about one magnetic run in fifty ended in another state."}, "notes": ["A learned potential took the relaxation's first steps, and DFT finished it. No distortion of lower symmetry was looked for, except any that an order of spins or orbitals brings, so the crystal may be unstable against one.", "The values with spin–orbit coupling rest on a further run, with no atom moved and the spins started along c. All the others leave it out. In our tests on four compounds of Pb, formation energies lay 0.12 eV per atom below measured enthalpies on average without the coupling, and 0.03 below with it.", "The hull is built from a list of measured and predicted phases of these elements, in the same method. Most of those were relaxed by a learned potential and then loosely by DFT, which in a few left the potential's cell as it was.", "In our tests the cohesive energies of 22 transition metals missed by 0.4 eV per atom on average, and a compound carries its elements' errors in proportion.", "Without spin–orbit coupling, which lowers free atoms of Tl, Pb, Bi and Po, the cohesive energy is too high.", "A label such as O1 counts that element's sites, in the structure's order.", "Our list of phases has no other structure of this formula, so none was compared.", "A non-collinear magnetic order, of which none was calculated, may be lower.", "Its gap is called direct or indirect in the zone of the magnetic cell, which is twice as large as the crystal's primitive cell and folds its bands.", "r²SCAN can choose the wrong magnetic order, or give one to a crystal that really has none."], "caution": "Some of these results are doubtful; see the notes after them.", "structure": {"cell": {"a": 4.751, "c": 9.558}, "sites": [["Bi", "2a", 0, 0, 0], ["Mn", "2a", 0, 0, 0.3316], ["Sn", "2a", 0, 0, 0.6687], ["O", "4c", 0.1759, 0.1759, 0.4917], ["O", "4c", 0.1914, 0.1914, 0.1886], ["O", "4c", 0.2125, 0.2125, 0.8258]], "relaxed_in": "r²SCAN", "before_relaxation": {"source": "a calculated one from the Alexandria database", "space_group": "P4_2nm", "cell": {"a": 4.919, "c": 9.561}, "sites": [["Bi", "2a", 0, 0, 0], ["Mn", "2a", 0, 0, 0.3347], ["Sn", "2a", 0, 0, 0.6675], ["O", "4c", 0.1834, 0.1834, 0.4958], ["O", "4c", 0.1904, 0.1904, 0.1769], ["O", "4c", 0.1955, 0.1955, 0.8304]]}}, "values": {"formation_energy_eV_per_atom": -1.558, "energy_above_hull_meV_per_atom": 126, "cohesive_energy_eV_per_atom": 4.43, "band_gap_eV": 0.13, "gap_is_direct": false, "least_direct_gap_eV": 0.28, "density_g_per_cm3": 7.37, "volume_Å3_per_atom": 11.98, "magnetic_order": "antiferromagnetic", "kind_of_order_is_decided_in_this_method": true, "net_moment_μB_per_formula_unit": 0.0, "formation_energy_with_spin_orbit_eV_per_atom": -1.501, "band_gap_with_spin_orbit_eV": 0.11, "dimensions_of_bonding": 3, "is_polar": true, "nearest_neighbours_Å": {"Mn–O": 1.88, "Sn–O": 2.06, "Bi–O": 2.18}, "neighbours": {"Bi": "6 O (2 at 2.18, 2 at 2.19 and 2 at 2.21 Å) [BiO₆ octahedron, angles 71 to 104°]", "Mn": "6 O (2 at 1.88 and 4 at 1.93 Å) [MnO₆ octahedron, angles 75 to 99°]", "Sn": "6 O (2 at 2.06, 2 at 2.07 and 2 at 2.08 Å) [SnO₆ octahedron, angles 70 to 102°]", "O1": "1 Mn at 1.93 Å, 1 Sn at 2.06 Å and 1 Bi at 2.18 Å", "O2": "1 Mn at 1.88 Å, 1 Sn at 2.08 Å and 1 Bi at 2.21 Å", "O3": "1 Mn at 1.93 Å, 1 Sn at 2.07 Å and 1 Bi at 2.19 Å"}, "shortest_distances_of_other_pairs_Å": {"Bi–Sn": 3.17, "Bi–Mn": 3.17, "Mn–Sn": 3.22}, "lowest_mixture_of_other_formulas": [{"formula": "Bi3Mn3O11", "space_group": "Pn-3", "share_of_atoms": 0.63, "formation_energy_eV_per_atom": -1.685, "structure_is_by_analogy": true}, {"formula": "SnO2", "space_group": "P4_2/mnm", "share_of_atoms": 0.333, "formation_energy_eV_per_atom": -1.869, "structure_is_from": "the Materials Project"}, {"formula": "O2", "space_group": "C2/m", "share_of_atoms": 0.037, "formation_energy_eV_per_atom": -0.028, "structure_is_from": "the Materials Project"}], "energy_above_that_mixture_meV_per_atom": 126}, "notes_on_the_results": {"notes": ["Through its 6 O, Bi shares edges with 1 Mn and 1 Sn, and corners with 4 Mn and 4 Sn. Through its 6 O, Mn shares edges with 1 Bi and 1 Sn, and corners with 4 Bi and 4 Sn. Through its 6 O, Sn shares edges with 1 Bi and 1 Mn, and corners with 4 Bi and 4 Mn.", "The formation energy is relative to rhombohedral Bi, antiferromagnetic δ-Mn (lower in r²SCAN than its usual form), grey Sn and O₂ molecules.", "In its magnetic order, a distortion shifts atoms by up to 0.01 Å, which is averaged out in the structure that is given.", "Spin–orbit coupling changes the gap by at most a third, and on average narrows the direct gaps by under a third of the least one, so the bands are taken not to be inverted by it. Its band edges weren't searched for again with spin–orbit coupling, so its gap with that may be too wide.", "Without a U, the gap in r²SCAN of a compound with moments on an open d shell can be several times too narrow."]}, "run_times": {"relaxation_and_ground_state": ["The learned potential PET-OMat, first guess at the structure, which DFT may not use (18 atoms): 7 s on 4 vCPUs (Intel Xeon).", "r²SCAN single point, 6 runs (18 atoms): from 22 s (128 k-points, light settings) to 51 s (150 k-points, spin-polarised, light settings) on 4 vCPUs (Intel Xeon), summing to 4.1 min.", "r²SCAN single point, 14 runs (spin-polarised): from 10 s (18 atoms, 128 k-points, light settings) to 95 s (36 atoms, 216 k-points) on 16 vCPUs, summing to 6.8 min.", "r²SCAN relaxation, 3 runs (spin-polarised): from 22 s (18 atoms, 192 k-points, 8 steps) to 1.7 min (36 atoms, 96 k-points, 8 steps) on 16 vCPUs, summing to 2.7 min.", "r²SCAN single point with band energies, 4 runs (36 atoms, spin-polarised): from 18 s (45 k-points, bands at 15 k-points) to 4.0 min (216 k-points, bands at 87 k-points) on 16 vCPUs, summing to 7.6 min.", "r²SCAN+SOC single point with band energies (36 atoms, 45 k-points, bands at 15 k-points): 82 s on 16 vCPUs (Intel Xeon).", "Together these used 5.2 vCPU-hours."]}}